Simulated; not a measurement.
{"formula": "In2S5", "space_group": "Cc", "property": "large polarons", "method": {"name": "r²SCAN+rVV10, by Fröhlich's model and Feynman's solution of it, from the band masses, the Born charges and the vibrations at Γ, with the response to a field in r²SCAN", "program": "dft", "known_error": "In our tests on six simple semiconductors and halides, the electrons' coupling lay within 20% of the value that follows from measurements in five (listed by Devreese, arXiv:cond-mat/0004497) and was half of it in CuCl (whose measured phonon we took from memory), and holes, edges of d or f bands and compounds of Pb, Bi or Po weren't tested."}, "notes": ["Spin–orbit coupling is left out. Where an edge is made of the levels of In, other than s levels, it can change that carrier's mass severalfold, and the other values change with the mass.", "Masses are in electron masses, at the polar phonons' energy from each band edge, and α is the Fröhlich coupling. The model leaves out short-range forces, which can trap a carrier whatever its α.", "Here k is in the reciprocal vectors of the cell that is given.", "The remaining notes are on the crystal's structure and ground state.", "The gap in r²SCAN+rVV10 is typically 20 to 30% too narrow, by our tests."], "caution": "Some of these results are doubtful; see the notes after them.", "values": {"electron_frohlich_coupling": 1.58, "electron_polaron_binding_meV": 29, "electron_polaron_mass_m_e": 0.44, "hole_frohlich_coupling": null, "hole_polaron_binding_meV": null, "hole_polaron_mass_m_e": null, "mean_longitudinal_polar_phonon_meV": 18}, "structure": {"cell": {"a": 3.98, "b": 14.93, "c": 11.157, "beta": 94.26}, "sites": [["In", "4a", 0, 0.0127, 0], ["In", "4a", 0.0507, 0.3765, 0.7427], ["S", "4a", 0.0512, 0.0199, 0.2612], ["S", "4a", 0.1035, 0.3167, 0.1374], ["S", "4a", 0.3729, 0.3509, 0.9906], ["S", "4a", 0.4358, 0.2819, 0.2788], ["S", "4a", 0.4979, 0.1122, 1.0104]], "relaxed_in": "r²SCAN+rVV10", "starting_structure": "a guess, made by putting other elements into another crystal's structure, and relaxing or resizing it with learned potentials"}, "ground_state": {"method": "r²SCAN+rVV10", "program": "dft", "energy_above_hull_meV_per_atom": 73, "magnetic_order": "none"}, "notes_on_the_results": {"notes": ["ε∞ is 6.56 and ε₀ is 21.6, and 1/ε∞ − 1/ε₀, as a mean over directions, is 0.0945. The longitudinal polar modes that screen most lie between 8 and 41 meV. One mean stands for them only roughly.", "Electrons, at Γ: the conductivity mass is 0.33, and α uses ⟨√m⟩² = 0.33. Summed over the polar modes, α is 1.58, and with a mean phonon of 18 meV the length √(ħ/2mω) is 25.1 Å. The polaron is bound by 29.4 meV, and its mass is 0.44.", "Holes, at Γ: the conductivity mass is 1.9, and α uses ⟨√m⟩² = 2.4. Summed over the polar modes, α is 4.36, and with a mean phonon of 18 meV the length √(ħ/2mω) is 9.4 Å. The polaron is bound by 85.6 meV, and its mass is 9.8. With the band's anisotropy, the coupling is taken to add to the polaron's mass as α = 5.54 would in a round band. By direction and band, the masses run from about 0.77 to 5.8 or more, so one mass stands for them only roughly. The polaron's mass is unsure, since at so strong a coupling it rises steeply with any error in α, and the carrier may trap itself. None of these numbers for the holes counts as a value, since in r²SCAN+rVV10 another valley at a point near k = (0.01, 1, −0.42), or a flat stretch of the band, lies within 0.05 eV of their edge, and the model leaves that out.", "With so narrow a calculated gap, ε∞ and a light band's mass can be far off, and the polarons' values with them.", "The remaining notes are on the crystal's structure and ground state.", "The crystal's strongest bonds, judged by their lengths, formed layers before its relaxation, and now form a three-dimensional network.", "An estimate puts this formula's other structure higher. It rests on a stored DFT result in the DFT code's r²SCAN, shifted by a fit to the scale of the DFT code's r²SCAN+rVV10. Only the shift depends on a structure that a learned potential relaxed."]}, "run_times": {"this_property": ["r²SCAN+rVV10 finite-difference Γ-point phonons with their ground state, 2 runs (14 atoms): 3.9 min (96 k-points) and 11 min (320 k-points) on 16 vCPUs (AMD EPYC).", "r²SCAN DFPT permittivity and Born charges with their ground state (14 atoms, 96 k-points, further k-points of its own for the field's response): 47 s on 16 vCPUs (AMD EPYC).", "r²SCAN+rVV10 single point with band energies, 2 runs (14 atoms, 40 k-points): 8 s (bands at 22 k-points) and 14 s (bands at 105 k-points) on 16 vCPUs (AMD EPYC).", "Together these used 4.2 vCPU-hours."]}}